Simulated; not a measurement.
{"defect": "a dangling bond on Si, backed by one Ge, one O and one Si", "passivant": "Cl", "place": "0.7 Å into the Si₀.₅Ge₀.₅ from interface 2, strained Si₀.₅Ge₀.₅(001) under SiO₂", "stack": "SiO₂ on strained Si₀.₅Ge₀.₅(001)", "series": ["one dangling bond's passivants (at H111, a dangling bond on Si, backed by one Ge, one O and one Si) in a stack of SiO₂ on strained Si₀.₅Ge₀.₅(001), by the passivant", "Cl on the dangling bonds in a stack of SiO₂ on strained Si₀.₅Ge₀.₅(001)", "Cl, at the dangling bond that H111 leaves in a stack of SiO₂ on Si(001) (model 3), and in stacks of the same bonding, by the channel's share of Ge"], "model": "The clean cell has 208 atoms and is 10.9 × 10.9 Å in the plane. It repeats 18 Å of Si₀.₅Ge₀.₅ and 12 Å of amorphous SiO₂, with no vacuum. In the plane the Si₀.₅Ge₀.₅ has r²SCAN's lattice constant of Si (a = 5.444 Å). The alloy is ordered, but its atoms that bond to the film's anions are all Si, and so are those that bear H. Its band edges are those of a 16-atom cell, which in r²SCAN lay within 0.06 eV (about 10% of the gap) of the mean of six random 64-atom ones. The film is one small, fully bonded network of about 2.2 g/cm³, which stands in for the glass. The channel's atoms with one, two and three bonds to O number 2, 5 and 2 at interface 1, and 2, 5 and 0 at interface 2. The cell has the bonds of a model of SiO₂ on Si(001). That is one of 48 networks that were annealed by switching bonds under a model of springs, with six H atoms on chosen sorts of site. The learned potential PET-MAD relaxed the lowest, and r²SCAN chose among eight for a low energy, a clean gap, a small field in the channel and a usual density. The cell was aged until 47 anneals and pushes with PET-MAD proposed nothing that r²SCAN put 0.01 eV lower. r²SCAN then relaxed its atoms and its period. A real interface has many local structures, and this is only one. The disorder of so small a cell leaves a built-in field of about 0.5 V/nm in the film, in HSE06, which shifts its levels with depth.", "method": "Plane-wave PAW DFT in our DFT code, with waves that fade out about a cutoff of 510 eV and end at 561, the one k-point (¼, ¼, ¼) and 0.01 eV of Gaussian smearing. The meta-GGA r²SCAN and the screened hybrid HSE06 each relaxed all the atoms, at a fixed lattice. The learned potential PET-MAD, which knows no charge, relaxed 11 starts of the bare defect and 40 with the passivant, and proposed their forms. Rough neutral single points, and then the relaxed states' orbitals, suggested which charges could be stable with the Fermi level between about -1.6 and 2.5 eV on HSE06's scale below. No charge past ±4 was tried, nor past ±2 in a cell that differs from the clean one only by an O atom or an added H. r²SCAN relaxed the likeliest forms, and any that were built by rule, with the charge +1, 0 or −1 when bare and 0 with the passivant. In each charge that the passivated one held, it also relaxed any new form among the lowest two that another learned potential found from those forms and 32 or more distortions. For the passivated defect that search had two rounds, whose starts and forms are counted together, repeats included. The second had more and other distortions, and handed up to twice as many forms to r²SCAN. HSE06 relaxed the lowest of them, and further starts. Each charge's lowest state was then solved again with a free spin and a search for lower electronic states. A charge counts only if it stays at the defect, and its periodic images are removed by this study's own solution of Komsa and Pasquarello's model for layered dielectrics. The single points are only of the charges that HSE06 holds. So small a cell can't show a shallow level. A layer's band edges are calculated apart, in the same functional on a k-mesh, and lined up by the potential at its inner atoms. They are the bulk material's, and lack a thin layer's confinement, though a monolayer's are those of the lone sheet. A crystal's have r²SCAN's shift from spin–orbit coupling, which nothing else has, and a glass's lie in the tails of its bands. No energy has vibrations or temperature.", "known_errors": "Against 10 measured activation energies of H₂'s reaction with dangling bonds and of the H's loss, with zero-point terms, HSE06 was 0.35 eV off on average (16% of their size). That missed our marks, but beat predicting no change between like cases. The others' mean misses were: HISS 0.36 eV (17%), r²SCAN 0.39 eV (18%). At the Si and Ge of a channel, its barriers counted from H₂ in the gas were on average 0.33 eV too low (21%), and its energies to free an H atom 0.48 eV too high (18%). Some of the measured barriers count from H₂ dissolved in the oxide, which could move that first error by 0.1 eV (6%) either way. Those are all in Si, SiGe, SiC or SiO₂, and no other material's, passivant's or step's energy was checked. r²SCAN's anharmonic X–H stretches were on average 2.6% from 12 measured ones, some of them on free surfaces. That failed our check, as it did no better between like cases than predicting no change. Against 10 measured levels of dangling bonds at Si and SiC under SiO₂, HSE06 was 0.58 eV off on average (28% of the gap). That failed our check, as it did no better between like cases than predicting no change. On Si its +1/0 levels were on average 0.31 eV too low (28%), and its 0/−1 levels 0.13 eV too high (12%). On SiC those of a C adatom over a second-layer C, which may not be the measured centre, were 2.01 eV too high (62%). Against 46 measured levels of main-group defects in bulk crystals, placed in the middle of such stacks' channels, HSE06 gave a value for 43, and was 0.13 eV off on average (7% of the gap). That missed our marks, but beat predicting no change between like cases. Against 24 measured levels of transition metals placed likewise, HSE06 was 0.18 eV off on average (13% of the gap). That passed our check. Against 9 measured levels in insulators, which are less surely assigned, HSE06 gave a value for 7, and was 0.54 eV off on average (8% of the insulator's calculated gap), mostly too low. That missed our marks, but beat predicting no change between like cases. Against 36 measured valence offsets at insulators, HSE06 was 0.73 eV off on average (36% of their size), mostly too low. That missed our marks, but beat predicting no change between like cases. HSE06's isotropic hyperfine couplings were a median of 22% from 9 measured ones. That missed our marks, but beat predicting no change between like cases. This stack's HSE06 barrier for electrons from Si₀.₅Ge₀.₅ into amorphous SiO₂, as a mean over its interfaces, is 0.70 eV (23%) under one laboratory's measurement. A 4×4 k-mesh moved r²SCAN's formation energies of seven defects by up to 0.03 eV (about 1%) in a stack on Si that is 12 Å wide, and a Si vacancy's by 0.18 eV (about 5%) in one of 11 Å. The search for forms had one round unless the method says two, and it can miss a lower one, above all in a glass. After one round, a harder search put some charge over 0.1 eV lower in r²SCAN in 18 of 70 random defects, by 0.55 eV on average (19% of those formation energies) and up to 1.3. After two, a third round did so in 8 of 50 others, by 0.47 eV on average (23% of those formation energies) and up to 1.0. A state with fewer than two unpaired electrons had our DFT code's light search for lower electronic states, and its standard one lowered none of 180 such states. In 139 defects, VASP's r²SCAN levels on the same structures differed by 0.02 eV on average (0.8% of the first layer's HSE06 gap). In 73 cases drawn at random, a wider search from another seed found a passivated form over 0.1 eV lower in r²SCAN for 21, by up to 3.44 eV (74% of its binding energy). In 69 cases, VASP's r²SCAN binding energy on the same structures differed by 0.03 eV on average (0.5%).", "notes": ["The stack was built round an H atom at this site, so a larger passivant may have less room than one that was there as the insulator grew.", "In each charge the search preferred forms in which the passivant stays as a cap on that atom. One with other bonds can be lower.", "Bare: At a level outside the gap of Si₀.₅Ge₀.₅, one of the two charges would in time give its carrier to those bands. It stays at the defect here, since this thin cell's gap is wider or its own atoms hold it.", "With the passivant: No other charge was run, as no form had an orbital at the defect that could take one in that range. This cell can't show a shallow level."], "conventions": "Edges, levels and orbitals count from each functional's own valence edge of Si₀.₅Ge₀.₅, where that layer comes nearest to the bare defect. A built-in field makes that edge vary with depth, which moves any energy that changes the charge. A binding energy is what it takes to remove the passivant, and a reaction energy is negative where passivation gives energy off. An energy at an edge or at mid-gap has the Fermi level there in Si₀.₅Ge₀.₅, and each defect in its lowest held charge. Atoms keep their numbers in the clean stack, added ones follow those, and z runs across the layers. Each near atom is at its periodic image nearest the defect, so a bond may cross the cell's edge. An IAO charge is an atom's charge in our DFT code's intrinsic atomic orbitals.", "band_edges_eV": {"HSE06": {"Si₀.₅Ge₀.₅": {"valence": 0.0, "conduction": 0.74}, "amorphous SiO₂": {"valence": -4.68, "conduction": 2.8}}, "HISS": {"Si₀.₅Ge₀.₅": {"valence": 0.0, "conduction": 0.98}, "amorphous SiO₂": {"valence": -5.21, "conduction": 3.33}}, "TASK": {"Si₀.₅Ge₀.₅": {"valence": 0.0, "conduction": 0.72}, "amorphous SiO₂": {"valence": -4.43, "conduction": 4.07}}, "r²SCAN": {"Si₀.₅Ge₀.₅": {"valence": 0.0, "conduction": 0.42}, "amorphous SiO₂": {"valence": -4.05, "conduction": 2.32}}, "G₀W₀ from HSE06, in the bulk crystal, on HSE06's scale, with no like correction to the defect's levels": {"known_error": "G₀W₀'s edges aren't shown to be better than the hybrids'. It has no vertex terms or vibrations, its gap of Si is 1.41 eV, or 26% over the 1.12 measured at room temperature, and a start from r²SCAN made seven crystals' gaps 6 to 15% narrower.", "Si₀.₅Ge₀.₅": {"valence": -0.55, "conduction": 0.43}}}, "binding_energy_eV": {"against a free Cl atom": {"with both in charge 0": {"HSE06": 2.63, "HISS": 2.65, "r²SCAN": 2.83}, "at the valence edge": {"HSE06": 2.52, "HISS": 2.44, "r²SCAN": 2.83}, "at mid-gap": {"HSE06": 2.63, "HISS": 2.65, "r²SCAN": 2.83}, "at the conduction edge": {"HSE06": 2.63, "HISS": 2.65, "r²SCAN": 2.83}}}, "reaction_energy_at_mid-gap_eV": {"exchanging atoms with Cl₂ molecules": {"HSE06": -1.33, "HISS": -1.44, "r²SCAN": -1.54}, "from HCl, giving off 1/2 H₂": {"HSE06": -0.35, "HISS": -0.42, "r²SCAN": -0.57}}, "effect on the gap of Si₀.₅Ge₀.₅": {"bare, it has a deep level in the gap; with the passivant, it is neutral across the gap": ["HSE06", "HISS"], "bare, it is neutral across the gap; with the passivant, it is neutral across the gap": ["r²SCAN"]}, "lowest_held_charges_as_the_Fermi_level_rises_through_that_gap": {"bare": {"HSE06": ["+1", "0"], "HISS": ["+1", "0"], "TASK": ["0"], "r²SCAN": ["0"]}, "passivated": {"HSE06": ["0"], "HISS": ["0"], "r²SCAN": ["0"]}}, "charge_transition_levels_eV": {"bare": {"+1/0": {"HSE06": 0.11, "HISS": 0.21, "TASK": -0.09, "r²SCAN": -0.12}, "0/−1": {"HSE06": 0.86, "HISS": 1.21, "TASK": 0.89, "r²SCAN": 0.64}}, "passivated": "No deep level was found."}, "agreement_of_the_functionals": {"spread_of_the_binding_energy_at_mid-gap": "0.20 eV, or 8% of HSE06's binding energy", "all_give_the_reaction_with_the_elements_one_sign": true, "all_give_one_effect_on_the_gap": false}, "bare_at_mid-gap_in_HSE06": [{"charge": "0", "net_spin_moment_mu_B": 1, "atoms": [{"atom": "Si1", "bonds_angstrom": {"O154": 1.634, "Si10": 2.318, "Ge9": 2.366}, "bond_angles_degrees": [108.7, 110.7, 115.5], "iao_charge": 0.57, "iao_charge_in_the_clean_stack": 0.71}], "largest_move_of_a_host_atom_angstrom": {"within 5 Å": 0.4, "beyond": 0.08}, "hirshfeld_spins": {"Si1": 0.53}, "hyperfine_couplings_MHz": [{"atom": "Si1", "isotope": "Si-29", "isotropic": -521.4, "principal_values": [-650.7, -459.2, -454.2]}, {"atom": "O187", "isotope": "O-17", "isotropic": -45.3, "principal_values": [-54.1, -40.9, -40.8]}, {"atom": "O154", "isotope": "O-17", "isotropic": -23.2, "principal_values": [-43.7, -13.4, -12.5]}, {"atom": "Si10", "isotope": "Si-29", "isotropic": -32.4, "principal_values": [-43.0, -28.7, -25.5]}], "localised_orbitals": [{"eV": -0.3, "spin": "up", "filling": 1.0, "share_on_the_near_atoms": 0.79, "largest_shares": {"Si1": 0.39, "Ge9": 0.07, "Si10": 0.07, "O154": 0.06}}], "included_correction_for_periodic_images_eV": 0.0}], "passivated_in_HSE06": [{"charge": "0", "net_spin_moment_mu_B": 0, "atoms": [{"atom": "Cl209", "bonds_angstrom": {"Si1": 2.038}, "iao_charge": -0.27}, {"atom": "Si1", "bonds_angstrom": {"O154": 1.625, "Cl209": 2.038, "Si10": 2.326, "Ge9": 2.347}, "bond_angles_degrees": [88.9, 101.1, 106.9, 113.3, 122.5, 123.9], "iao_charge": 0.85, "iao_charge_in_the_clean_stack": 0.71}], "new_bonds_angstrom": {"Si1–Cl209": 2.04}, "largest_move_of_a_host_atom_angstrom": {"within 5 Å": 0.36, "beyond": 0.16}, "included_correction_for_periodic_images_eV": 0.0, "near_atoms_angstrom": {"Si1": [-0.2, -0.77, 0.63], "Cl209": [0.2, 0.77, -0.63], "O154": [-0.91, -1.83, -0.38], "Ge9": [-1.38, 0.72, 2.01], "Si10": [1.47, -1.93, 1.76], "O187": [2.85, 1.0, -0.79], "Si129": [-1.75, -2.23, -1.71], "O156": [-2.05, 2.62, -0.65], "Si6": [-2.85, 1.92, 0.58], "O189": [-2.39, -0.9, -2.41], "O178": [1.47, 0.67, -3.14], "O207": [-0.24, 2.68, -2.65], "Si133": [2.89, 0.77, -2.39], "Si2": [3.14, 2.21, 0.29], "Si142": [0.22, 1.53, -3.68], "Si12": [1.47, 3.44, 1.53], "Si139": [-1.3, 3.51, -1.75], "O162": [-1.03, 0.59, -4.07], "Si19": [0.12, -3.25, 3.17]}}], "higher_forms_with_the_passivant": {"charge 0": {"r²SCAN": [{"eV_higher": 0.03, "net_spin_moment_mu_B": 0, "new_bonds_angstrom": {"Si1–Cl209": 2.06}}]}}, "run_times": ["r²SCAN relaxation in our DFT code, 12 runs (207 to 208 atoms): 57 to 422 s each on 16 vCPUs (AMD EPYC, Intel Xeon).", "search of the defect's forms with the learned potential PET-MAD, 3 runs (207 to 208 atoms): 155 to 219 s each on 16 vCPUs (AMD EPYC, Intel Xeon).", "r²SCAN single point with a search for lower states in our DFT code, 4 runs (207 to 208 atoms): 113 to 187 s each on 16 vCPUs (AMD EPYC, Intel Xeon).", "r²SCAN rough single points on the proposed forms in our DFT code, 4 runs (207 to 208 atoms): 30 to 203 s each on 16 vCPUs (AMD EPYC 9755, Intel Xeon).", "HSE06 relaxation in our DFT code (208 atoms): 292 s on 16 vCPUs (AMD EPYC).", "HSE06 single point with a search for lower states in our DFT code, 4 runs (207 to 208 atoms): 31 to 36 s each on one H200.", "HSE06 relaxation in our DFT code, 3 runs (207 atoms): 15 to 24 s each on one H200.", "HISS single point with a search for lower states in our DFT code, 3 runs (207 atoms): 49 to 57 s each on one H200.", "HISS single point with a search for lower states in our DFT code, 2 runs (208 atoms): 64 to 72 s each on one H100.", "TASK single point with a search for lower states in our DFT code, 4 runs (207 to 208 atoms): 99 to 264 s each on 16 vCPUs (AMD EPYC, Intel Xeon).", "r²SCAN relaxation in our DFT code, 5 runs (208 atoms): 12 to 19 s each on one H100.", "relaxations with a learned potential, and not DFT, 2 runs (208 atoms): 5 to 6 s each on one shared H100.", "r²SCAN single point with a search for lower states in our DFT code (208 atoms): 11 s on one H100.", "HSE06 relaxation in our DFT code (208 atoms): 19 s on one H100.", "HSE06 single point with a search for lower states in our DFT code (208 atoms): 59 s on one H100."]}